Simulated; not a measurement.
{"material": "amorphous SiO₂/largely crystalline HfO₂ with an oxide layer of 75% Mg and 25% Ta", "family": "dipole layers between amorphous silica and largely crystalline hafnia", "design": {"dopant": "Mg", "codopant": "Ta", "share": 25}, "added_cations_1e14_per_cm2": {"Mg": 5.44, "Ta": 1.81}, "method": "Learned potentials made this structure. NEP89 quenched the two films, and PET-MAD relaxed them, and then, with every mass set to 25 u, melted the middle of the stack at 5000 K, held it at 3200 K for 4.5 ps, cooled it to 1400 K in 9 ps and then to 100 K, and relaxed it. r²SCAN at 500 eV (PAW, Γ point, dipole correction) then relaxed it for up to 12 steps, towards 0.12 eV/Å. Atoms tagged 0 stayed where the potentials put them, and those tagged 2 moved as one body. The undoped stacks' and crystalline oxides' values were calculated beforehand in the DFT code, with the same PAW files. A threshold shift is the vacuum step of a blank, which is the same stack with a layer of HfO₂, less this stack's.", "check_against_measurements": "This method missed its check: for six elements, differences between mean shifts were 0.32 V off, where 0.25 was allowed and predicting no change gives 0.44. That supports a large change's direction, and not its size. The other quantities are unchecked.", "limits": "There is no silicon channel, gate metal or fixed charge, and the layer was put at the interface by hand. The potentials have no explicit long-range electrostatics. PET-MAD's energies favour large dipoles more than r²SCAN's do, so it probably exaggerates differences between layers. The slab's free faces can set its gap. The melt's height is fixed by an assumed volume for each oxide, which the added thickness mostly repeats.", "note": "This is one small glass. Its step scatters from glass to glass by 0.6 to 1.2 V, depending on the layer, so only the mean of many is a prediction. A state's shares are as the DFT code divides it among the atoms, and another division would give other shares.", "zero_of_the_shifts": "The blank only adds HfO₂ to HfO₂, which should shift nothing, yet its vacuum step lies 0.26 ± 0.05 V from that of the stack with no layer, for an unknown cause. So the zero of these shifts is unsure by about that much, and those from the blank were mostly more negative than the measured ones.", "threshold_shift_of_all_cells_V": {"mean": -0.267, "standard_error": 0.081, "cells": 128, "mean_from_the_stack_with_no_layer": -0.003}, "r2SCAN": {"vacuum_step_hafnia_less_silica_eV": -2.095, "slab_gap_eV": 3.925, "highest_filled_state_shares": {"O": 0.94, "Si": 0.04, "Hf": 0.0, "Mg": 0.01, "Ta": 0.0}, "lowest_empty_state_shares": {"O": 0.4, "Si": 0.0, "Hf": 0.6, "Mg": 0.0, "Ta": 0.0}, "threshold_shift_V": 1.126, "largest_force_left_eV_per_angstrom": 0.258, "dopants": {"Mg": {"effective_coordination_number": 4.38, "oxygen_bond_angstrom": 2.041, "share_of_its_oxygens_on_Si": 0.45, "share_of_its_oxygens_on_Hf": 0.59}, "Ta": {"effective_coordination_number": 4.69, "oxygen_bond_angstrom": 1.909, "share_of_its_oxygens_on_Si": 0.3, "share_of_its_oxygens_on_Hf": 0.6}}, "Si_O_Si_bridges": 42, "oxygens_on_one_Si": 12, "O_O_bonds": 0}, "structure_from_the_learned_potentials": {"cell_angstrom": [10.5, 10.5, 29.0], "elements": "O O O Si O O Si O O Si Si Si O O Si Si O Si O Si O Si Si Si O O Si O Si O O O Si Si O O Si O O Si O O Si O O O O O O O O O O Si O Si Si O O Si O O O O O O O O Si O O O O Hf Hf O O O O O O O O Hf Hf O O Hf O O O Hf O O O O Hf Hf O O O O Hf O Hf O O O Hf O Hf Hf O O O O O Hf Hf Hf O O O Hf Hf O O Hf O Hf O O O Hf O Hf O O O O Hf O Hf O O Mg O O O Mg Ta O Mg O Mg Mg Ta O O O O Mg O", "tags": "0110111100111100010000100000110111010111101111010000110011100111100010102121122122212112121111111122221112222122121112211221221112222211211222111111111111111111111", "positions_angstrom": [[9.99, 1.163, 5.647], [9.785, 5.019, 11.58], [4.615, 7.254, 17.618], [6.334, 0.602, 7.437], [10.222, 8.21, 9.611], [7.52, 3.886, 12.928], [6.921, 4.0, 14.421], [0.938, 9.39, 11.612], [8.33, 4.993, 8.14], [7.31, 4.896, 9.404], [10.404, 1.508, 9.49], [3.664, 7.614, 9.578], [7.386, 9.284, 10.891], [0.787, 2.617, 10.32], [10.016, 8.405, 8.028], [2.273, 7.023, 7.257], [2.165, 5.665, 6.359], [7.568, 7.669, 11.266], [5.89, 4.426, 8.723], [10.462, 2.546, 6.436], [2.137, 4.033, 8.429], [7.879, 7.685, 6.214], [4.345, 2.492, 14.356], [8.198, 4.75, 6.523], [9.816, 9.944, 7.527], [5.176, 10.099, 6.885], [4.969, 8.501, 7.107], [7.59, 0.715, 6.419], [8.786, 3.776, 11.895], [7.358, 6.408, 10.179], [8.616, 7.689, 7.652], [9.804, 2.725, 12.665], [0.846, 5.292, 12.0], [0.061, 8.057, 11.187], [2.608, 6.528, 8.782], [7.913, 3.768, 10.461], [9.007, 10.452, 6.202], [10.407, 5.627, 16.385], [4.486, 1.848, 12.88], [7.342, 0.299, 10.311], [3.592, 2.643, 10.364], [3.49, 7.952, 6.663], [2.026, 9.339, 14.506], [9.114, 7.79, 11.881], [8.906, 1.047, 10.166], [4.976, 1.786, 15.704], [8.546, 9.016, 5.45], [1.014, 4.932, 13.555], [6.987, 0.029, 8.802], [0.841, 7.789, 7.306], [8.214, 6.169, 5.68], [1.482, 3.083, 6.076], [4.117, 7.118, 10.985], [4.366, 1.489, 11.287], [6.249, 7.796, 6.369], [5.566, 3.624, 7.324], [2.171, 3.459, 9.979], [6.597, 7.394, 12.51], [1.002, 0.313, 9.505], [2.477, 4.132, 6.844], [10.492, 2.224, 8.019], [7.565, 5.344, 15.069], [3.245, 0.289, 11.228], [2.664, 8.907, 9.601], [2.831, 2.957, 14.712], [5.664, 2.043, 7.637], [4.088, 3.887, 6.696], [4.992, 8.235, 8.696], [1.992, 10.021, 10.511], [6.736, 4.058, 6.276], [2.012, 4.612, 11.092], [9.41, 3.754, 6.093], [3.473, 0.463, 21.536], [8.609, 0.386, 19.361], [2.061, 5.72, 22.021], [2.407, 3.982, 17.689], [2.261, 9.323, 19.884], [8.682, 2.221, 23.5], [8.683, 9.217, 23.502], [4.752, 5.687, 19.596], [0.946, 0.47, 21.736], [6.197, 3.971, 21.736], [0.624, 9.221, 23.548], [0.59, 2.105, 14.115], [9.977, 0.469, 23.128], [7.641, 4.026, 17.808], [2.717, 6.216, 15.889], [2.062, 9.219, 22.021], [1.795, 7.484, 18.186], [8.682, 5.721, 23.503], [7.312, 7.45, 17.892], [8.739, 4.116, 19.465], [5.262, 3.915, 14.352], [7.138, 0.493, 17.833], [7.494, 5.708, 19.937], [5.207, 9.244, 16.148], [3.51, 7.34, 19.396], [6.188, 2.438, 17.16], [8.725, 7.464, 21.543], [3.432, 9.217, 23.494], [8.725, 0.465, 21.545], [0.623, 2.22, 23.549], [1.072, 9.412, 18.099], [4.704, 9.335, 19.175], [0.996, 5.581, 18.028], [6.198, 0.472, 21.735], [3.472, 3.967, 21.538], [0.944, 3.97, 21.733], [4.725, 7.47, 23.122], [5.018, 4.144, 17.417], [7.313, 9.221, 22.028], [2.06, 2.221, 22.02], [7.427, 9.24, 19.884], [5.871, 2.22, 23.549], [2.283, 5.605, 19.836], [10.483, 3.695, 18.586], [10.349, 0.917, 18.547], [4.724, 0.469, 23.121], [9.977, 3.969, 23.127], [1.12, 2.259, 17.778], [4.86, 2.071, 18.93], [0.947, 7.469, 21.735], [6.198, 7.471, 21.737], [3.772, 3.949, 19.289], [4.725, 3.969, 23.122], [5.872, 5.719, 23.55], [9.916, 9.022, 19.259], [6.167, 9.116, 17.833], [5.095, 6.884, 14.646], [7.312, 2.221, 22.027], [3.43, 2.218, 23.491], [3.432, 5.721, 23.492], [0.625, 5.718, 23.547], [9.977, 7.469, 23.127], [5.955, 1.094, 10.889], [8.616, 7.493, 19.448], [3.474, 7.465, 21.536], [2.357, 2.285, 19.836], [9.927, 6.004, 19.212], [8.722, 3.968, 21.545], [7.312, 5.72, 22.029], [5.872, 9.222, 23.549], [3.584, 0.555, 19.447], [2.349, 0.562, 17.835], [2.337, 9.036, 16.107], [4.632, 7.499, 12.725], [0.627, 8.385, 14.292], [1.036, 6.875, 11.672], [1.702, 0.37, 14.171], [0.996, 6.287, 14.893], [9.596, 9.445, 14.928], [8.006, 8.608, 14.917], [3.532, 4.426, 16.002], [7.44, 2.888, 15.512], [7.039, 7.059, 14.365], [6.192, 5.693, 18.182], [3.976, 7.767, 15.82], [10.115, 9.483, 16.672], [7.924, 2.235, 19.89], [0.233, 2.638, 15.982], [3.293, 8.541, 13.896], [8.922, 4.298, 16.209], [9.589, 0.677, 14.326]]}, "structure_after_r2SCAN": {"cell_angstrom": [10.5, 10.5, 29.0], "elements": "O O O Si O O Si O O Si Si Si O O Si Si O Si O Si O Si Si Si O O Si O Si O O O Si Si O O Si O O Si O O Si O O O O O O O O O O Si O Si Si O O Si O O O O O O O O Si O O O O Hf Hf O O O O O O O O Hf Hf O O Hf O O O Hf O O O O Hf Hf O O O O Hf O Hf O O O Hf O Hf Hf O O O O O Hf Hf Hf O O O Hf Hf O O Hf O Hf O O O Hf O Hf O O O O Hf O Hf O O Mg O O O Mg Ta O Mg O Mg Mg Ta O O O O Mg O", "tags": "0110111100111100010000100000110111010111101111010000110011100111100010102121122122212112121111111122221112222122121112211221221112222211211222111111111111111111111", "positions_angstrom": [[9.99, 1.163, 5.647], [9.834, 5.04, 11.222], [4.42, 7.849, 17.268], [6.334, 0.602, 7.437], [10.256, 8.171, 9.615], [7.561, 4.457, 12.775], [6.805, 4.518, 14.192], [1.002, 9.405, 11.535], [8.33, 4.993, 8.14], [7.31, 4.896, 9.404], [10.436, 1.54, 9.494], [3.652, 7.625, 9.54], [7.492, 9.332, 10.852], [0.836, 2.633, 10.344], [10.016, 8.405, 8.028], [2.273, 7.023, 7.257], [2.165, 5.665, 6.359], [7.563, 7.712, 11.23], [5.89, 4.426, 8.723], [10.462, 2.546, 6.436], [2.137, 4.033, 8.429], [7.879, 7.685, 6.214], [4.298, 2.86, 14.178], [8.198, 4.75, 6.523], [9.816, 9.944, 7.527], [5.176, 10.099, 6.885], [4.969, 8.501, 7.107], [7.59, 0.715, 6.419], [8.732, 3.944, 11.764], [7.364, 6.4, 10.192], [8.616, 7.689, 7.652], [9.608, 2.838, 12.554], [0.815, 5.286, 11.838], [0.058, 8.093, 11.201], [2.608, 6.528, 8.782], [7.84, 3.713, 10.4], [9.007, 10.452, 6.202], [10.25, 6.199, 15.888], [4.478, 2.031, 12.802], [7.391, 0.344, 10.289], [3.632, 2.683, 10.308], [3.49, 7.952, 6.663], [1.816, 9.85, 14.036], [9.107, 7.776, 11.872], [8.944, 1.081, 10.145], [4.918, 2.287, 15.575], [8.546, 9.016, 5.45], [0.814, 4.833, 13.398], [6.987, 0.029, 8.802], [0.841, 7.789, 7.306], [8.214, 6.169, 5.68], [1.482, 3.083, 6.076], [4.028, 7.128, 10.962], [4.415, 1.549, 11.238], [6.249, 7.796, 6.369], [5.566, 3.624, 7.324], [2.21, 3.471, 9.955], [6.502, 7.569, 12.415], [1.04, 0.353, 9.467], [2.477, 4.132, 6.844], [10.492, 2.224, 8.019], [7.332, 5.87, 14.905], [3.343, 0.303, 11.131], [2.674, 8.935, 9.508], [2.784, 3.354, 14.489], [5.664, 2.043, 7.637], [4.088, 3.887, 6.696], [4.992, 8.235, 8.696], [2.053, 10.062, 10.436], [6.736, 4.058, 6.276], [2.063, 4.687, 11.018], [9.41, 3.754, 6.093], [3.325, 1.164, 21.12], [8.479, 1.071, 18.987], [1.913, 6.42, 21.605], [2.314, 4.633, 17.287], [2.128, 9.998, 19.503], [8.534, 2.922, 23.085], [8.536, 9.918, 23.086], [4.635, 6.362, 19.259], [0.798, 1.171, 21.32], [6.049, 4.672, 21.32], [0.476, 9.921, 23.132], [0.592, 2.633, 13.913], [9.83, 1.17, 22.712], [7.549, 4.691, 17.455], [2.419, 6.754, 15.573], [1.914, 9.92, 21.605], [1.689, 8.185, 17.784], [8.535, 6.422, 23.087], [7.14, 8.146, 17.475], [8.655, 4.867, 19.064], [5.162, 4.319, 14.039], [7.017, 1.139, 17.457], [7.402, 6.454, 19.525], [4.972, 9.824, 15.766], [3.358, 8.005, 19.01], [6.14, 3.08, 16.944], [8.577, 8.165, 21.128], [3.284, 9.918, 23.078], [8.578, 1.166, 21.129], [0.475, 2.921, 23.133], [0.866, 10.094, 17.829], [4.562, 10.025, 18.749], [0.924, 6.276, 17.46], [6.05, 1.173, 21.32], [3.324, 4.668, 21.122], [0.796, 4.67, 21.317], [4.577, 8.17, 22.707], [4.918, 4.794, 17.09], [7.165, 9.921, 21.613], [1.912, 2.921, 21.605], [7.275, 9.929, 19.455], [5.723, 2.921, 23.133], [2.142, 6.284, 19.402], [10.4, 4.395, 18.244], [10.165, 1.515, 18.004], [4.577, 1.169, 22.705], [9.83, 4.67, 22.711], [1.018, 2.934, 17.478], [4.743, 2.75, 18.65], [0.799, 8.17, 21.319], [6.05, 8.172, 21.322], [3.647, 4.652, 18.907], [4.577, 4.67, 22.706], [5.724, 6.42, 23.134], [9.822, 9.801, 19.157], [6.024, 9.809, 17.414], [4.852, 7.357, 14.502], [7.164, 2.922, 21.612], [3.282, 2.918, 23.076], [3.284, 6.422, 23.077], [0.477, 6.419, 23.132], [9.829, 8.169, 22.711], [6.011, 1.137, 10.897], [8.526, 8.221, 18.987], [3.326, 8.166, 21.12], [2.197, 2.958, 19.439], [9.799, 6.747, 18.634], [8.574, 4.669, 21.129], [7.164, 6.421, 21.614], [5.724, 9.923, 23.133], [3.458, 1.228, 19.044], [2.198, 1.2, 17.467], [2.114, 9.704, 15.668], [4.539, 7.8, 12.582], [0.404, 8.88, 13.997], [0.99, 6.917, 11.887], [1.627, 0.876, 13.592], [0.838, 6.677, 14.326], [9.432, 9.815, 14.879], [7.734, 9.253, 14.639], [3.477, 5.028, 15.614], [7.353, 3.396, 15.248], [6.819, 7.604, 14.314], [6.058, 6.378, 17.794], [3.695, 8.393, 15.537], [9.803, 9.453, 16.649], [7.791, 2.939, 19.464], [0.14, 3.313, 15.712], [3.078, 8.942, 13.548], [8.863, 4.791, 15.856], [9.72, 1.079, 14.599]]}, "run_times": ["melt and quench of 2 cells with the learned potential PET-MAD, 64 runs (163 atoms): 2,509 to 5,820 s each on 4 vCPUs (AMD EPYC, Intel Xeon).", "r²SCAN relaxation, 128 runs (163 atoms): 96 to 949 s each on 16 vCPUs (AMD EPYC, Intel Xeon).", "HSE06 single point, 4 runs (163 atoms): 372 to 1,101 s each on 16 vCPUs (AMD EPYC, Intel Xeon)."]}